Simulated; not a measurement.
{"formula": "Ca4PS2Cl", "space_group": "I4/mmm", "property": "electric field gradients and quadrupole couplings", "method": {"name": "r²SCAN", "program": "dft", "known_error": "In our tests on 74 crystals, 83 quadrupole couplings of various elements lay typically 10% from the measured ones, and within 25% four times in five, though small ones can be far off."}, "notes": ["The gradients are for atoms at rest. Vzz is the tensor's principal value of largest size. A coupling is the size of eQVzz/h, for the isotope's tabulated quadrupole moment Q (Stone, IAEA, INDC(NDS)-0833, 2021). A site's number counts its element's sites in the structure's order.", "The remaining notes are on the crystal's structure and ground state.", "The gap in r²SCAN is typically 20 to 30% too narrow, by our tests."], "caution": "Some of these results are doubtful; see the notes after them.", "structure": {"cell": {"a": 5.725, "c": 11.644}, "sites": [["Ca", "4c", 0, 0.5, 0], ["Ca", "4e", 0, 0, 0.2363], ["P", "2a", 0, 0, 0], ["S", "4d", 0, 0.5, 0.25], ["Cl", "2b", 0, 0, 0.5]], "relaxed_in": "r²SCAN", "starting_structure": "a calculated one from the Alexandria database"}, "values": {"sites": {"Ca1": {"Vzz_1e21_V_per_m2": -4.47, "asymmetry": 0.92, "isotope": "43Ca", "quadrupole_coupling_size_MHz": 4.41, "highest_NQR_line_MHz": 0.859}, "Ca2": {"Vzz_1e21_V_per_m2": 0.66, "asymmetry": 0.0, "isotope": "43Ca", "quadrupole_coupling_size_MHz": 0.652, "highest_NQR_line_MHz": 0.14}, "P": {"Vzz_1e21_V_per_m2": -1.83, "asymmetry": 0.0}, "S": {"Vzz_1e21_V_per_m2": 0.64, "asymmetry": 0.0, "isotope": "33S", "quadrupole_coupling_size_MHz": 1.08, "highest_NQR_line_MHz": 0.538}, "Cl": {"Vzz_1e21_V_per_m2": 0.39, "asymmetry": 0.0, "Vzz_axis": "along c (towards a neighbouring Ca)", "isotope": "35Cl", "quadrupole_coupling_size_MHz": 0.764, "highest_NQR_line_MHz": 0.382}}}, "ground_state": {"method": "r²SCAN", "program": "dft", "energy_above_hull_meV_per_atom": 10, "magnetic_order": "none"}, "notes_on_the_results": {"notes": ["By Löwdin's projections, Cl's p orbital along the axis of Vzz holds 1.84 electrons, and the two across it 1.83 each on average. These counts move charge from anions to cations, so they compare only between sites with like neighbours, and to about 0.03 electron. In our tests an imbalance of under 0.2 electron followed the gradient poorly.", "Where the asymmetry is near 1, Vzz's sign and axis say little."]}, "run_times": {"this_property": ["r²SCAN single point with electric field gradients (8 atoms, 200 k-points): 13 s on 4 vCPUs (Intel Xeon).", "r²SCAN single point (8 atoms, 200 k-points): 10 s on 4 vCPUs (Intel Xeon).", "Together these used 92 vCPU-seconds."]}}